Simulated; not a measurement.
{"formula": "CsAgAlF6", "space_group": "Pnma", "property": "relaxed structure and formation energy", "method": {"name": "r²SCAN", "program": "dft", "known_error": "On oxides and halides in our tests, it missed measured formation enthalpies by 0.07 eV per atom and volumes by 1% on average. Its competing phases and elements may have used one too. Put on one zero, their energies agreed within 0.13 meV per atom in nine of ten, but about one magnetic run in fifty ended in another state."}, "notes": ["The hull is built from a list of measured and predicted phases of these elements, in the same method. Most of those were relaxed by a learned potential and then loosely by DFT, which in a few left the potential's cell as it was.", "In our tests the cohesive energies of 22 transition metals missed by 0.4 eV per atom on average, and a compound carries its elements' errors in proportion.", "A label such as F1 counts that element's sites, in the structure's order.", "The formation energy is relative to bcc Cs, fcc Ag, fcc Al and F₂ molecules.", "Our list of phases has no other structure of this formula, so none was compared.", "r²SCAN can choose the wrong magnetic order, or give one to a crystal that really has none."], "caution": "Some of these results are doubtful; see the notes after them.", "values": {"formation_energy_eV_per_atom": -2.892, "energy_above_hull_meV_per_atom": 0, "cohesive_energy_eV_per_atom": 4.27, "band_gap_eV": 0.86, "gap_is_direct": true, "least_direct_gap_eV": 0.86, "density_g_per_cm3": 4.61, "volume_Å3_per_atom": 15.27, "magnetic_order": "antiferromagnetic", "kind_of_order_is_decided_in_this_method": true, "net_moment_μB_per_formula_unit": 0.0, "dimensions_of_bonding": 3, "is_polar": false, "nearest_neighbours_Å": {"Al–F": 1.8, "Ag–F": 2.05, "Cs–F": 3.05}, "neighbours": {"Cs": "11 F at 3.05 to 3.63 Å [4 more F at 3.77 to 3.83 Å]", "Ag": "6 F (2 at 2.05, 2 at 2.29 and 2 at 2.33 Å) [AgF₆ octahedron, uneven bonds, angles 81 to 114°; 1 more F at 2.92 Å]", "Al": "6 F (4 at 1.80 and 2 at 1.84 Å) [AlF₆ octahedron]", "F1": "2 Al at 1.84 Å (159° apart)", "F2": "2 Ag at 2.05 Å (127° apart) and 3 Cs (1 at 3.07 and 2 at 3.63 Å)", "F3 and F4": "1 Al at 1.80 Å, 1 Ag at 2.29 to 2.33 Å (Al–F–Ag 119 to 133°) and 2 Cs at 3.05 to 3.34 Å"}, "shortest_distances_of_other_pairs_Å": {"Ag–Al": 3.54, "Al–Al": 3.62, "Ag–Ag": 3.67}, "lowest_mixture_of_other_formulas": [{"formula": "CsAgF3", "space_group": "I4/mcm", "share_of_atoms": 0.556, "formation_energy_eV_per_atom": -2.085, "structure_is_from": "the Materials Project"}, {"formula": "AlF3", "space_group": "R-3c", "share_of_atoms": 0.444, "formation_energy_eV_per_atom": -3.87, "structure_is_from": "the Materials Project"}], "energy_above_that_mixture_meV_per_atom": -13}, "measured": ["Measured at an unlisted temperature: a = 7.380 Å, b = 7.241 Å and c = 10.352 Å (Müller, Journal of Fluorine Chemistry, 1981; COD 1509203). The relaxed volume is 0.6% smaller. In the measured cell, the relaxed fractional coordinates put every atom within 0.12 Å of its measured place.", "Measured: volume 15.37 Å³/atom (diffraction)."], "structure": {"cell": {"a": 7.346, "b": 7.231, "c": 10.349}, "sites": [["Cs", "4c", 0.0271, 0.25, 0.3701], ["Ag", "4c", 0.2062, 0.25, 0.7453], ["Al", "4a", 0, 0, 0], ["F", "4c", 0.0457, 0.25, 0.0034], ["F", "4c", 0.4526, 0.25, 0.8384], ["F", "8d", 0.1237, 0.516, 0.8501], ["F", "8d", 0.2083, 0.5376, 0.0872]], "relaxed_in": "r²SCAN", "before_relaxation": {"source": "a measured one from the Crystallography Open Database", "space_group": "Pnma", "cell": {"a": 7.38, "b": 7.241, "c": 10.352}, "sites": [["Cs", "4c", 0.0213, 0.25, 0.3673], ["Ag", "4c", 0.2165, 0.25, 0.7451], ["Al", "4a", 0, 0, 0], ["F", "4c", 0.0379, 0.25, 0.0072], ["F", "4c", 0.4644, 0.25, 0.841], ["F", "8d", 0.1307, 0.5104, 0.8561], ["F", "8d", 0.1981, 0.5332, 0.0956]]}}, "notes_on_the_results": {"notes": ["DFT reaches this structure both by itself and after a learned potential has taken the relaxation's first steps. No distortion of lower symmetry was looked for, except any that an order of spins or orbitals brings, so the crystal may be unstable against one.", "Through its 6 F, Ag shares corners with 2 Ag (Ag–F–Ag 127°) and 4 Al. Through its 6 F, Al shares corners with 4 Ag and 2 Al (Al–F–Al 159°). That count leaves out Cs.", "The relaxed crystal is itself among the listed phases, one from the Materials Project, and the Materials Project or the COD lists a sample in its space group.", "The band gap is direct, at the zone-boundary point k = (0.5, 0, 0). The valence bands are as high at Γ, to within 0.01 eV. Here k is in the reciprocal axes of the conventional cell.", "Without a U, the gap in r²SCAN of a compound with moments on an open d shell can be several times too narrow."]}, "run_times": {"relaxation_and_ground_state": ["The learned potential PET-MAD, first guess at the structure, which DFT may not use (36 atoms): 25 s on 4 vCPUs (AMD EPYC).", "r²SCAN single point, 17 runs (spin-polarised): from 13 s (36 atoms, 36 k-points, light settings) to 57 s (36 atoms, 128 k-points) on 16 vCPUs (AMD EPYC), summing to 7.8 min.", "r²SCAN single point (36 atoms, 36 k-points, light settings): 21 s on 4 vCPUs (AMD EPYC).", "r²SCAN relaxation, 4 runs (36 atoms, spin-polarised): from 24 s (24 k-points, 4 steps) to 70 s (36 k-points, 8 steps) on 16 vCPUs (AMD EPYC), summing to 3.0 min.", "r²SCAN single point with band energies, 2 runs (36 atoms, 72 k-points, spin-polarised): 57 s (bands at 8 k-points) and 2.1 min (bands at 71 k-points) on 16 vCPUs (AMD EPYC).", "Together these used 3.7 vCPU-hours."]}}